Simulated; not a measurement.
{"formula": "EuFe4Sb12", "space_group": "Im-3", "property": "phonon spectrum", "method": {"name": "harmonic phonons by finite displacements in r²SCAN", "program": "The DFT code for the forces and phonopy 4.13 for the interpolation, with our own scripts for the force constants and sums", "known_error": "In our tests on crystals that r²SCAN makes magnetic metals, the highest optical frequency at Γ, without any longitudinal shift, was typically 4% from the measured one and at worst 19% (12 crystals), but it gave a stable ferromagnet (hcp Co) a large imaginary mode in two programs."}, "notes": ["The force constants are from frozen waves at 3 distinct wavevectors, on a superlattice that is at least 15 Å across.", "The k-mesh stands for a supercell 37 Å across, and not the 48 or more that we aim at in a metal, to keep within our limits on one calculation's memory and time.", "Its magnetic state has less symmetry than its space group, as has any distortion that comes with it, which can split modes, and where it makes two kinds of one named point, the softer is listed.", "The electrons are smeared by 0.15 eV, which weakens any anomaly that comes from the Fermi surface.", "The sums over the modes are given whether or not the crystal survives to each temperature, and leave out anharmonicity, thermal expansion, the electrons' part and the spins' part.", "The k-points can move a metal's low modes far: in our tests a denser mesh raised one by half in one metal, and made a large imaginary one real in another.", "An instability that the Fermi surface causes between the calculated wavevectors could be missed, as could a weak one to a uniform strain.", "The Debye temperature is that of a Debye spectrum with the same mean frequency, and can lie far from the usual one, which rests on the sound waves.", "The dispersion's lines are in the reciprocal axes of the conventional cell, and run from Γ up to the wave that doubles the primitive cell. A point with * is interpolated, which is least sure for the lowest branches, and can make a real mode imaginary.", "The values leave out spin–orbit coupling.", "The remaining notes are on the crystal's structure and ground state.", "r²SCAN puts Eu's filled 4f levels too high, which narrows the gap of a compound of divalent Eu or closes it, and its volume can be 5% too small. r²SCAN puts the magnetic metals Cr, Fe and Co too low in energy beside many of their compounds, so one that has been made can seem unstable, most of all where that element is among its competing phases.", "r²SCAN can give a metal moments that are too large, or that the real one lacks, and can choose the wrong order."], "caution": "The crystal's structure or ground state is in some doubt; see the notes after the results.", "values": {"has_imaginary_modes": false, "highest_frequency_cm-1": 263, "optical_frequencies_at_gamma_cm-1": [60, 60, 60, 88, 88, 88, 92, 92, 92, 98, 98, 98, 106, 119, 119, 119, 123, 123, 125, 125, 134, 134, 134, 137, 137, 137, 143, 143, 143, 148, 153, 153, 153, 153, 160, 160, 231, 234, 234, 234, 248, 248, 248, 251, 251, 262, 262, 262], "frequencies_at_zone_boundary_cm-1": {"N": [46, 57, 59, 62, 69, 74, 79, 83, 84, 86, 89, 90, 94, 95, 95, 110, 112, 113, 117, 120, 120, 120, 127, 127, 131, 133, 134, 136, 138, 142, 142, 144, 147, 152, 154, 156, 158, 160, 161, 229, 234, 235, 239, 249, 250, 250, 254, 255, 258, 258, 260], "H": [53, 53, 53, 63, 63, 63, 76, 76, 76, 88, 88, 88, 93, 93, 93, 117, 117, 117, 124, 124, 127, 127, 127, 132, 132, 132, 133, 139, 139, 139, 144, 144, 151, 152, 152, 154, 158, 158, 158, 230, 230, 230, 246, 247, 247, 247, 260, 260, 260, 263, 263]}, "dispersion_cm-1": {"(ζ, 0, 0)": {"ζ = 0": [0, 0, 0, 60, 60, 60, 88, 88, 88, 92, 92, 92, 98, 98, 98, 106, 119, 119, 119, 123, 123, 125, 125, 135, 135, 135, 137, 137, 137, 143, 143, 143, 148, 153, 153, 153, 153, 160, 160, 231, 234, 234, 234, 248, 248, 248, 251, 251, 262, 262, 262], "ζ = 1/2*": [38, 39, 59, 60, 64, 77, 79, 82, 86, 86, 88, 91, 94, 95, 96, 110, 112, 114, 115, 122, 124, 125, 128, 129, 131, 136, 137, 138, 141, 142, 143, 143, 146, 149, 156, 156, 157, 159, 160, 231, 232, 233, 241, 246, 249, 249, 255, 256, 259, 260, 262], "ζ = 1": [53, 53, 53, 63, 63, 63, 76, 76, 76, 88, 88, 88, 93, 93, 93, 117, 117, 117, 124, 124, 127, 127, 127, 132, 132, 132, 133, 139, 139, 139, 144, 144, 151, 152, 152, 154, 158, 158, 158, 230, 230, 230, 246, 247, 247, 247, 260, 260, 260, 263, 263]}, "(ζ, ζ, 0)": {"ζ = 0": [0, 0, 0, 60, 60, 60, 88, 88, 88, 92, 92, 92, 98, 98, 98, 106, 119, 119, 119, 123, 123, 125, 125, 135, 135, 135, 137, 137, 137, 143, 143, 143, 148, 153, 153, 153, 153, 160, 160, 231, 234, 234, 234, 248, 248, 248, 251, 251, 262, 262, 262], "ζ = 1/4*": [29, 38, 47, 60, 64, 67, 84, 84, 86, 87, 92, 92, 93, 96, 97, 111, 113, 115, 118, 123, 125, 125, 128, 129, 132, 132, 135, 137, 139, 140, 142, 144, 147, 151, 155, 157, 158, 158, 159, 230, 234, 234, 237, 248, 249, 251, 251, 253, 260, 260, 261], "ζ = 1/2": [46, 57, 59, 62, 69, 74, 79, 83, 84, 86, 89, 90, 94, 95, 95, 110, 112, 113, 117, 120, 120, 120, 127, 127, 131, 133, 134, 136, 138, 142, 142, 144, 147, 152, 154, 156, 158, 160, 161, 229, 234, 235, 239, 249, 250, 250, 254, 255, 258, 258, 260]}, "(ζ, ζ, ζ)": {"ζ = 0": [0, 0, 0, 60, 60, 60, 88, 88, 88, 92, 92, 92, 98, 98, 98, 106, 119, 119, 119, 123, 123, 125, 125, 135, 135, 135, 137, 137, 137, 143, 143, 143, 148, 153, 153, 153, 153, 160, 160, 231, 234, 234, 234, 248, 248, 248, 251, 251, 262, 262, 262], "ζ = 1/2*": [58, 58, 58, 68, 69, 80, 80, 80, 86, 89, 89, 89, 94, 94, 94, 112, 112, 112, 114, 120, 120, 120, 123, 123, 132, 132, 132, 138, 138, 138, 142, 142, 142, 155, 158, 158, 158, 160, 160, 232, 232, 232, 242, 251, 251, 251, 255, 255, 256, 256, 256], "ζ = 1": [53, 53, 53, 63, 63, 63, 76, 76, 76, 88, 88, 88, 93, 93, 93, 117, 117, 117, 124, 124, 127, 127, 127, 132, 132, 132, 133, 139, 139, 139, 144, 144, 151, 152, 152, 154, 158, 158, 158, 230, 230, 230, 246, 247, 247, 247, 260, 260, 260, 263, 263]}}, "density_of_states": {"bin_width_cm-1": 20, "percent_of_modes": [0, 1, 5, 8, 15, 9, 19, 18, 1, 0, 0, 7, 14, 2]}, "mean_frequency_cm-1": 145, "mean_frequency_by_element_cm-1": {"Eu": 66, "Fe": 230, "Sb": 123}, "debye_temperature_of_the_mean_frequency_K": 278, "widest_gap_cm-1": 68, "branch_groups": [{"branches": 15, "range_cm-1": [0, 98], "kinetic_energy_percent": {"Sb": 78, "Eu": 19}}, {"branches": 24, "range_cm-1": [106, 161], "kinetic_energy_percent": {"Sb": 95}}, {"branches": 12, "range_cm-1": [229, 263], "kinetic_energy_percent": {"Fe": 88, "Sb": 12}}], "zero_point_energy_meV_per_atom": 26.9, "vibrational_free_energy_meV_per_atom": {"50 K": 26, "100 K": 22, "200 K": -1, "298 K": -34, "600 K": -179, "1000 K": -432}, "vibrational_entropy_J_per_K_mol_atoms": {"50 K": 4.4, "100 K": 13.7, "200 K": 27.8, "298 K": 37.1, "600 K": 54.1, "1000 K": 66.7}, "isochoric_heat_capacity_J_per_K_mol_atoms": {"50 K": 9.0, "100 K": 17.5, "200 K": 22.5, "298 K": 23.8, "600 K": 24.6, "1000 K": 24.8}, "isochoric_specific_heat_at_298_K_J_per_g_K": 0.22, "mean_on_site_force_constant_N_per_m": {"Eu": 44, "Fe": 182, "Sb": 119}, "rms_displacement_along_one_axis_at_298_K_Å": {"Eu": 0.119, "Fe": 0.068, "Sb": 0.078}, "rms_displacement_along_one_axis_at_0_K_Å": {"Eu": 0.043, "Fe": 0.038, "Sb": 0.036}}, "structure": {"cell": {"a": 9.2}, "sites": [["Eu", "2a", 0, 0, 0], ["Fe", "8c", 0.25, 0.25, 0.25], ["Sb", "24g", 0, 0.1604, 0.3368]], "relaxed_in": "r²SCAN", "starting_structure": "a calculated one from the Open Quantum Materials Database"}, "ground_state": {"method": "r²SCAN", "program": "dft", "energy_above_hull_meV_per_atom": 40, "magnetic_order": "antiferromagnetic", "kind_of_order_is_decided_in_this_method": false}, "notes_on_the_results": {"notes": ["The zone's boundary is listed only where a wave doubles the cell. The softest mode there has 55% of its kinetic energy on Eu and 43% on Sb, and moves the atoms mostly across the wavevector. Eu moves furthest.", "The forces are those of its calculated antiferromagnetic order at 0 K.", "The remaining notes are on the crystal's structure and ground state.", "The magnetic order is undecided, since the lowest states are too close to rank with confidence."]}, "run_times": {"this_property": ["r²SCAN single point, 43 runs (spin-polarised): from 62 s (34 atoms, 4×4×4 k-mesh) to 9.7 min (68 atoms, 32 k-points) on 16 vCPUs (Intel Xeon), summing to 3.9 h.", "phonopy, phonon spectrum and thermal properties from given force constants (17 atoms): 2 s on 4 vCPUs (AMD EPYC).", "phonopy, phonon density of states from given force constants (17 atoms): 2 s on 4 vCPUs (AMD EPYC).", "phonopy, phonon dispersion from given force constants (17 atoms): 2 s on 4 vCPUs (AMD EPYC).", "Together these used 63 vCPU-hours."]}}